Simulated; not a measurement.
{"formula": "C7H8N4S", "space_group": "P2_1", "property": "effective masses", "method": {"name": "r²SCAN+rVV10 without spin–orbit coupling or phonons, as the bare bands' conductivity masses, averaged over each edge's carriers at 300 K", "program": "The DFT code and BoltzTraP2 26.3.1"}, "notes": ["A carrier's mass is the harmonic mean over directions.", "The distance to the next band is the least at one k-point, among the states within 0.1 eV of the edge.", "A density-of-states mass gives the effective density of states at 300 K, and can lie under the conductivity mass where a band isn't parabolic.", "Values are capped at 50 mₑ. A heavier mass is only rough, and the interpolation's noise can make it far too light.", "Coordinates of k are in the reciprocal axes of the conventional cell.", "The remaining notes are on the crystal's structure and ground state.", "In a crystal of molecules, the gap in r²SCAN+rVV10 was typically 35 to 45% narrower than by G₀W₀ in our tests."], "structure": {"cell": {"a": 4.23, "b": 5.436, "c": 17.138, "beta": 90.97}, "sites": [["C", "2a", 0.036, 0, 0.3537], ["C", "2a", 0.2195, 0.3672, 0.9477], ["C", "2a", 0.2678, 0.3618, 0.7427], ["C", "2a", 0.2757, 0.135, 0.621], ["C", "2a", 0.3597, 0.509, 0.8802], ["C", "2a", 0.3817, 0.1619, 0.6991], ["C", "2a", 0.4112, 0.5369, 0.249], ["H", "2a", 0.027, 0.8161, 0.4565], ["H", "2a", -0.0083, 0.2899, 0.9297], ["H", "2a", 0.207, 0.1249, 0.3804], ["H", "2a", 0.1876, 0.4864, 0.9981], ["H", "2a", 0.2039, 0.6562, 0.8596], ["H", "2a", 0.2706, 0.3733, 0.2581], ["H", "2a", 0.3751, 0.2158, 0.9647], ["H", "2a", 0.413, 0.0922, 0.1039], ["N", "2a", 0.057, 0.533, 0.7186], ["N", "2a", 0.0636, 0.3155, 0.5994], ["N", "2a", 0.4068, 0.3485, 0.8137], ["N", "2a", 0.398, 0.6498, 0.1805], ["S", "2a", 0.3878, 0.9169, 0.5581]], "relaxed_in": "r²SCAN+rVV10", "starting_structure": "a measured one from the Crystallography Open Database"}, "values": {"electron_mass_mₑ": 6.6, "electron_masses_by_direction_mₑ": {"along b": 2.7, "along a": 13, "along c": "over 50"}, "electron_density_of_states_mass_mₑ": 11, "effective_density_of_conduction_states_at_300_K_per_cm3": 9.5e+20, "conduction_bottom_at": "near k = (0.09, 0.43, 0)", "distance_to_the_next_conduction_band_eV": 0.0, "hole_mass_mₑ": 4.2, "hole_masses_by_direction_mₑ": {"along b": 2.7, "along a": 2.9, "along c": "over 50"}, "hole_density_of_states_mass_mₑ": 3.3, "effective_density_of_valence_states_at_300_K_per_cm3": 1.5e+20, "valence_top_at": "zone-boundary point k = (0.5, 0, −0.5)", "distance_to_the_next_valence_band_eV": 0.15}, "ground_state": {"method": "r²SCAN+rVV10", "program": "dft", "energy_above_hull_meV_per_atom": 191, "magnetic_order": "none"}, "notes_on_the_results": {"notes": ["Electrons, whose edge lies at a point near k = (0.09, 0.43, 0): 2.67 mₑ along b, 12.8 along a and 6400 along c, with a harmonic mean of 6.63. Their density-of-states mass, with all bands and valleys, is 11.3 mₑ. At the edge's own wavevector, the next band lies 0.02 eV higher. Among the states within 0.1 eV of the edge, that vertical distance falls to zero.", "Holes, whose edge lies at the zone-boundary point k = (0.5, 0, −0.5): 2.66 mₑ along b, 2.92 along a and 810 along c, with a harmonic mean of 4.17. Their density-of-states mass, with all bands and valleys, is 3.33 mₑ. At the edge's own wavevector, the next band lies 0.23 eV lower. Among the states within 0.1 eV of the edge, that vertical distance falls to about 0.15 eV.", "The remaining notes are on the crystal's structure and ground state.", "Its volume ends 6% smaller than in the measured structure from which it began. The calculation leaves out thermal and zero-point expansion."], "on_the_method": {"known_error": "We have no test on crystals of molecules or on bands as narrow as its electrons' and holes', whose masses depend strongly on the functional, and whose real carriers often hop as small polarons."}}, "run_times": {"this_property": ["r²SCAN+rVV10 single point with band energies, 6 runs (40 atoms, 24 k-points): from 7 s (bands at 1 k-point) to 53 s (bands at 320 k-points) on 16 vCPUs (AMD EPYC), summing to 2.8 min.", "BoltzTraP2, band interpolation and Boltzmann transport (40 atoms, 5 bands, 549 irreducible k-points): 4 s on 4 vCPUs (Intel Xeon).", "Together these used 46 vCPU-minutes."]}}